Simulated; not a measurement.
{"formula": "Cu2O", "space_group": "Pn-3m", "property": "a dopant's or impurity's charge states, levels and formation energy", "of": {"defect": "Mg on Cu's site"}, "series": ["Guests on Cu's site in Cu2O (Pn-3m)", "Mg on Cu's site in different crystals"], "results": {"r²SCAN": {"method": {"name": "r²SCAN supercell at one k-point, searched from several starting structures in PBEsol, corrected for its size, and set against HSE06's band edges, with the energies of the states that are stable or nearly so from a larger supercell of 120 atoms", "program": "VASP 6.6.1 for the supercells and the alignment of the band edges, and our DFT code for the host's permittivities, gap in HSE06 and competing phases, with our own scripts for the search, the relaxations and the size correction", "known_error": "As it's run here, 16 levels of single donors were 0.12 eV from measured ones on average, or 39% of their mean depth. It gave no value for 4 more, which may be the harder ones. The tests of the method as it's run here weren't blind: the calculation, and our rules for which values count, were refined after results on those cases had been seen, though nothing was fitted to them. With earlier builds and no larger supercell, a blind test missed our pass mark on 20 donors, whose depths were 0.15 eV from measured ones on average (75% of the mean depth). Formation energies were checked only for 8 interstitial 3d metals in Si, and were 0.43 eV (16%) from measured ones on average, and mostly too low.", "formation_energies": "They are VASP's, all raised by 0.02 eV, which is our DFT code's difference from it on single points at a charge of +1, each with its own elements. That is because VASP's PAW files here are lighter."}, "values": {"host_band_gap_in_HSE06_eV": 2.03, "stable_charges": [1, 0], "further_charges_may_be_stable": true, "transition_levels": [{"charges": "+1/0", "rests_on": "a hydrogen-like model with r²SCAN's band mass", "above_valence_band_eV": 1.88, "below_conduction_band_eV": 0.15, "kind": "shallow donor"}], "formation_energy_with_fermi_level_at_valence_band_top_eV": {"+1": 1.58, "0": 3.46}, "formation_energy_with_fermi_level_in_mid_gap_eV": 2.6, "growth_for_these_energies": {"favours_the_defect": "most", "chemical_potentials_from_elements_at_0_K_eV": {"Mg": -4.38, "Cu": 0.0}, "in_equilibrium_with": ["the phases into which the crystal would decompose, in its place", "solid CuO from the Materials Project", "solid MgO from the Materials Project"]}}, "bader_charges": {"method": "Bader's partition of r²SCAN's density in our DFT code, on VASP's structures and spins, in units of e. They are usually much smaller than formal charges.", "by_the_cell's_charge": {"+1": {"guest": 1.7, "atom_that_it_replaces": 0.57, "nearest_neighbours": [{"element": "O", "count": 2, "mean_charge": -1.3, "in_the_perfect_crystal": -1.15}]}}}, "second_code": {"method": "Our DFT code repeated the stable states in r²SCAN as single points on VASP's structures and spins, with its own PAW files and its own energies of the elements. It then searched each for a lower electronic state, with the spin free and the atoms held. The structures, the band edges, any change in a larger supercell and any hydrogen-like estimate are taken from the first calculation, so those aren't checked.", "formation_energy_from_the_elements_in_mid_gap": {"VASP_eV": -1.8, "dft_eV": -1.78, "difference_as_percent": 1.2}, "search_by_charge": {"+1": "It found no state more than 0.05 eV lower."}}}, "HSE06": {"method": {"name": "HSE06 supercell at one k-point, with the atoms relaxed from where r²SCAN left them after a search in PBEsol, and corrected for its size, with r²SCAN's changes of energy in a larger supercell of 120 atoms", "program": "Our DFT code, after the semilocal runs in VASP 6.6.1, with our own scripts for the search, the relaxations and the size correction", "known_error": "As it's run here, 19 levels of single donors were 0.10 eV from measured ones on average, or 32% of their mean depth. It gave no value for 1 more, which may be the harder ones. The tests of the method as it's run here weren't blind: the calculation, and our rules for which values count, were refined after results on those cases had been seen, though nothing was fitted to them. With an earlier build of VASP, no larger supercell and the atoms held, a blind test missed our pass mark on 20 donors, whose depths were 0.13 eV from measured ones on average (59% of the mean depth)."}, "values": {"host_band_gap_eV": 2.03, "stable_charges": [1, 0], "further_charges_may_be_stable": true, "transition_levels": [{"charges": "+1/0", "above_valence_band_eV": 1.59, "below_conduction_band_eV": 0.44}], "capture_of_a_carrier": {"charge_before": 0, "captures": "hole", "zero_phonon_line_eV": 1.59, "relaxation_energy_eV": 0.06, "mean_phonon_energy_meV": null, "huang_rhys_factor": null, "classical_barrier_to_nonradiative_capture_eV": null, "emission_peak_if_radiative_eV": 1.53, "emission_width_at_300_K_eV": 0.13}}}, "DD-RSH-CAM": {"method": {"name": "DD-RSH-CAM supercell at one k-point, with the atoms relaxed from where r²SCAN left them after a search in PBEsol, and corrected for its size, with r²SCAN's changes of energy in a larger supercell of 120 atoms", "program": "Our DFT code, after the semilocal runs in VASP 6.6.1, with our own scripts for the search, the relaxations and the size correction", "known_error": "As it's run here, 20 levels of single donors were 0.15 eV from measured ones on average, or 50% of their mean depth, and mostly too deep. The tests of the method as it's run here weren't blind: the calculation, and our rules for which values count, were refined after results on those cases had been seen, though nothing was fitted to them. With an earlier build of VASP, no larger supercell and the atoms held, a blind test missed our pass mark on 17 donors, whose depths were 0.19 eV from measured ones on average (79% of the mean depth)."}, "values": {"host_band_gap_eV": 2.34, "stable_charges": [1, 0], "further_charges_may_be_stable": true, "transition_levels": [{"charges": "+1/0", "above_valence_band_eV": 1.66, "below_conduction_band_eV": 0.68}], "capture_of_a_carrier": {"charge_before": 0, "captures": "hole", "zero_phonon_line_eV": 1.66, "relaxation_energy_eV": 0.07, "mean_phonon_energy_meV": null, "huang_rhys_factor": null, "classical_barrier_to_nonradiative_capture_eV": null, "emission_peak_if_radiative_eV": 1.59, "emission_width_at_300_K_eV": 0.14}}}}, "agreement": "The functionals r²SCAN, HSE06 and DD-RSH-CAM agree that this defect can turn positive (a donor level), and that it is stable at a charge of +1 and 0. A level counts here however deep it is, and needn't dope the crystal. Further charges may be stable in each. The one level that can be compared is (+1/0): r²SCAN, HSE06 and DD-RSH-CAM put it 93%, 78% and 71% of the way up their gaps, and differ by 22% of the gap. In r²SCAN it is taken as shallow, with a hydrogen-like model's depth. These results aren't independent: the hybrids start from r²SCAN's structures and spins, or from each other's, and try no other charge, and r²SCAN takes HSE06's band edges.", "formation_energy_from_the_elements_in_mid_gap": {"about": "The guest comes from its element at 0 K, and any atom that it replaces returns to its own, so no compound limits their chemical potentials. The Fermi level is in the middle of HSE06's gap, and each method has its own lowest charge there. The elements have r²SCAN's structures and magnetic orders in each method, but for weak moments and moves worth under 0.05 eV, and any change that r²SCAN found in a larger supercell is added in each. Unless it's noted otherwise, the r²SCAN and rev-vdW-DF2 values are VASP's, shifted by our DFT code's difference from it on single points in r²SCAN. The HSE06 value comes from the same code and supercells as its levels, with no dispersion forces. The rev-vdW-DF2 value comes from single points in VASP on r²SCAN's structures and spins, at each charge within 0.5 eV of the lowest in r²SCAN. HSE06's and rev-vdW-DF2's formation energies haven't been checked against measurements.", "r²SCAN": {"program": "VASP, shifted towards our DFT code", "charge": 1, "energy_eV": -1.78}, "HSE06": {"program": "our DFT code", "charge": 1, "energy_eV": -1.41, "by_charge_with_fermi_level_at_valence_band_top_eV": {"+1": -2.42, "0": -0.83}}, "rev-vdW-DF2": {"program": "VASP, shifted towards our DFT code", "charge": 1, "energy_eV": -1.76}, "agreement": {"on_the_sign": "they agree", "spread_eV": 0.37, "spread_as_percent_of_the_mean_size": 22}}, "explaining_quantities": {"about": "These are for the first supercell, and the charges that came out stable, except those whose energy is only an estimate. Each functional relaxes from the last one's structure, and stops once it's predicted to gain under 8 meV more (16 in r²SCAN, after its first step), so distances may be a few hundredths of an Å off its own minimum, or still the last one's. One k-point can split bonds that should be equal, by as much as 6% for a soft centre in a narrow gap, and so a splitting of that size doesn't show a real distortion. A guest's move off its site may be false too. Orbitals are Kohn–Sham ones at the supercell's one k-point, which misses the band edges, and count from that functional's own valence-band top with no correction for the cell's charge, so they aren't transition levels. The nearest atoms needn't all be bonded.", "host_band_edges_on_r²SCAN's_structure_with_the_mean_potentials_aligned": {"r²SCAN": {"valence_band_top_eV": 0.0, "conduction_band_bottom_eV": 0.79}, "HSE06": {"valence_band_top_eV": -0.82, "conduction_band_bottom_eV": 1.21}}, "host_static_permittivity_in_r²SCAN_principal_values": [9.2, 9.2, 9.2], "r²SCAN": {"moments_and_shares": "within VASP's atomic spheres", "nearest_atoms_of_the_replaced_atom_Å": {"O": [1.84, 1.84]}, "by_charge": {"+1": {"no_atom_moved_in_this_functional": true, "nearest_atoms_Å": {"O": [1.9, 1.9]}, "guest_off_its_site_Å": 0.01, "largest_move_of_a_host_atom_Å": 0.08, "the_cell's_moment_μB": 0, "highest_filled_orbital": {"eV": -0.18, "percent_on_the_guest": 0}, "lowest_empty_orbital": {"eV": 0.93, "percent_on_the_guest": 3}}}}, "HSE06": {"moments_and_shares": "Hirshfeld's and Voronoi's, in our DFT code", "nearest_atoms_of_the_replaced_atom_Å": {"O": [1.84, 1.84]}, "by_charge": {"+1": {"nearest_atoms_Å": {"O": [1.88, 1.88]}, "guest_off_its_site_Å": 0.01, "largest_move_of_a_host_atom_Å": 0.07, "the_cell's_moment_μB": 0, "highest_filled_orbital": {"eV": -0.19, "percent_on_the_guest": 0}, "lowest_empty_orbital": {"eV": 2.08, "percent_on_the_guest": 12}}, "0": {"nearest_atoms_Å": {"O": [1.9, 1.9]}, "guest_off_its_site_Å": 0.01, "largest_move_of_a_host_atom_Å": 0.07, "the_cell's_moment_μB": 1, "moment_on_the_guest_μB": 0.13, "highest_filled_orbital": {"eV": 1.64, "percent_on_the_guest": 14}, "lowest_empty_orbital": {"eV": 2.34, "percent_on_the_guest": 8}}}}, "DD-RSH-CAM": {"moments_and_shares": "Hirshfeld's and Voronoi's, in our DFT code", "nearest_atoms_of_the_replaced_atom_Å": {"O": [1.84, 1.84]}, "by_charge": {"+1": {"nearest_atoms_Å": {"O": [1.86, 1.86]}, "guest_off_its_site_Å": 0.01, "largest_move_of_a_host_atom_Å": 0.06, "the_cell's_moment_μB": 0, "highest_filled_orbital": {"eV": -0.15, "percent_on_the_guest": 0}, "lowest_empty_orbital": {"eV": 2.46, "percent_on_the_guest": 11}}, "0": {"nearest_atoms_Å": {"O": [1.89, 1.89]}, "guest_off_its_site_Å": 0.01, "largest_move_of_a_host_atom_Å": 0.06, "the_cell's_moment_μB": 1, "moment_on_the_guest_μB": 0.05, "highest_filled_orbital": {"eV": 1.73, "percent_on_the_guest": 16}, "lowest_empty_orbital": {"eV": 3.16, "percent_on_the_guest": 3}}}}}, "structure": {"host": {"relaxed_in": "r²SCAN", "relaxed_by": "our DFT code", "origin_choice": 2, "cell": {"a": 4.247}, "sites": [["Cu", "4b", 0, 0, 0], ["O", "2a", 0.25, 0.25, 0.25]], "starting_structure": "a measured one from the Crystallography Open Database"}, "defect_in_r²SCAN": {"supercell_vectors_Å": [[0.0, -4.247, -8.493], [-8.493, 0.0, 4.247], [-4.247, 8.493, 0.0]], "the_16_nearest_atoms_from_the_guest_by_charge_Å": {"+1": [["O", 1.12, 1.09, 1.09], ["O", -1.09, -1.11, -1.1], ["Cu", -2.13, 2.12, -0.01], ["Cu", -2.13, -0.01, 2.12], ["Cu", 0.01, 2.14, -2.14], ["Cu", 2.14, -0.01, -2.14], ["Cu", 2.14, -2.14, 0.0], ["Cu", 0.01, -2.16, 2.13], ["Cu", 0.07, 2.16, 2.16], ["Cu", -2.16, -0.06, -2.17], ["Cu", -2.17, -2.17, -0.06], ["Cu", 2.19, 2.16, 0.04], ["Cu", 2.19, 0.04, 2.16], ["Cu", -0.04, -2.18, -2.17], ["O", -1.04, -1.06, 3.16], ["O", -3.17, 1.04, 1.05]]}}}, "notes": {"on all the methods": ["Charges from +1 to −1 were calculated, in a supercell of 54 atoms whose images lie 9.5 Å apart. There, at one mean-value k-point, away from Γ, VASP relaxed 17 defect structures with PBEsol, and then, with r²SCAN, the best at each charge that the defect held. A relaxation stops, often at its first step in the second functional, once it is predicted to gain under 4 meV more in the first or 8 meV in the second (16 after its first step), and that gain is counted. One that runs out of steps may have up to 50 meV left. The size correction (after Kumagai and Oba) uses a static permittivity of 9.2. Of the structures in PBEsol, 8 began from random distortions, at charges of +1 and 0. Where PBEsol left other forms near the best there, the lowest few were relaxed in r²SCAN too. That stage found no clearly lower state that is counted.", "At a charge of −1 the extra electrons spread widely from each of the search's usual starting structures that settled in PBEsol, whose conduction band lies too low. So three distorted starting structures were relaxed again at a k-point where that band lies 0.52 eV higher. None gave a settled structure with those electrons localised in the gap. A DX centre isn't ruled out.", "Only the nearest neighbours are listed, so longer bonds may be left out.", "Every value leaves out spin–orbit coupling, which in r²SCAN narrows the host's gap by 0.09 eV (11%).", "The host was relaxed with its symmetry kept. On a coarser k-mesh that both codes took, VASP's gap with the supercell's PAW files differs from our DFT code's in HSE06 by +0.007 eV (+0.4%), and in DD-RSH-CAM by +0.018 eV (+0.8%).", "DD-RSH-CAM's share of exact exchange comes from the electronic permittivity in r²SCAN, and wasn't made self-consistent. Fitted to the screening in the random-phase approximation on r²SCAN's bands, its inverse range is 1.37 Å⁻¹.", "The search can still miss a lower structure. In 91 settled defects of a random sample, twelve further random starting structures at each charge that they held lowered the least energy at some Fermi level by over 0.1 eV in 11, in r²SCAN's first supercell. The median of those falls was 0.4 eV (17% of the gap), and the largest 1.9 eV. Counting unstable charges too, 27 of 424 states fell by over 0.1 eV. This record's values include no such further random structures.", "To scale any error here, 0.1 eV is 4.9% of this crystal's gap in HSE06. The tests and other runs of ours that the methods' notes cite mostly used earlier builds of the programs."], "on r²SCAN": ["Aligned by the mean electrostatic potential, HSE06's valence-band top lies 0.82 eV below r²SCAN's, and its conduction-band bottom 0.42 eV above r²SCAN's, whose gap is 0.79 eV with the supercell's settings. Unless it is said below, a deep level stays put while those edges move, so its depth changes by that edge's shift.", "With r²SCAN, VASP also relaxed the states that are stable or nearly so in a larger supercell, of 120 atoms whose images lie 12.7 Å apart, and corrected them likewise. That changed their energies by +0.01 eV at +1 and −0.06 eV at 0. The results include those changes, while the structures are the first cell's. Any other charge takes the change of the nearest one that was repeated. Counting from the valence-band top, the first cell alone gave (+1/0) shallow, about 0.15 eV from the conduction-band bottom by a hydrogen-like model.", "The level (+1/0) is shallow: no deeper state of its electron was found by a search that began in PBEsol, and a hydrogen-like model with a calculated band mass of 0.92 free-electron masses binds it by roughly 0.15 eV.", "At a charge of +1, it has 2 O at 1.90 Å, where Cu had 2 O at 1.84 Å.", "These energies put the crystal 34 meV per atom above its competing phases of other formulas, so it is taken as level with them, which narrows the chemical potentials' range or fixes them.", "With the Fermi level at the valence-band top, the formation energy is 5.98 eV at a charge of −1. By these runs that charge is never stable, and in a larger cell the defect may not keep it.", "O₂ is taken as no richer than at 1000 K and 1 bar, and all else is at 0 K.", "The chemical potentials rest on energies at 0 K in r²SCAN, by our DFT code, of the elements, the host and any competing phases, each relaxed within its symmetry and searched for lower magnetic states in small cells. Those phases were picked from lists of known and predicted crystals by earlier calculations and learned potentials' estimates, so one may have been missed. Unmeasured cells that seem to be only the host with a little of the guest weren't counted."], "on HSE06": ["Our DFT code then relaxed the perfect cell and three of the defect's structures in HSE06, on the same lattice. The perfect cell's atoms hardly moved. The valence-band top is the perfect cell's highest level, moved by HSE06's step from its k-point to the true top, and the gap of 2.0 eV is HSE06's by our DFT code.", "At each structure's end our DFT code searched for a lower electronic state, with the net spin free. The atoms were held in that search, so it can miss a state that is lower only once they have moved. For the states that count it found none more than 0.03 eV lower.", "With r²SCAN, VASP also relaxed the states that are stable or nearly so in a larger supercell, of 120 atoms whose images lie 12.7 Å apart, and corrected them likewise. That changed their energies by +0.01 eV at +1 and −0.06 eV at 0. HSE06 wasn't run in that cell, and its energies at those charges are given the same changes. Any other charge takes the change of the nearest one that was repeated.", "As the Fermi level rises through the gap, the defect's charge goes from +1 to 0. (+1/0) lies 1.59 eV above the valence-band top and 0.44 eV below the conduction-band bottom. No negative state was found to be stable in the gap (though the crossing (0/−1) lies only 0.27 eV inside the conduction band).", "Counting from the valence-band top, the study from r²SCAN's energies, in the same gap, has (+1/0) shallow, about 0.15 eV from the conduction-band bottom by a hydrogen-like model.", "At a charge of +1, it has 2 O at 1.88 Å, where Cu had 2 O at 1.84 Å. At a charge of 0, with one unpaired electron and 56% of the atoms' spin on one Mg and six Cu, it has 2 O at 1.90 Å, where Cu had 2 O at 1.84 Å.", "The defect's own relaxation in HSE06 gained 0.02 eV at +1, 0.01 eV at 0 and 0.03 eV at −1.", "At a charge of 0 the defect can capture a hole from the valence-band top, which frees 1.59 eV. The atoms then move, by 0.7 amu^½ Å in mass-weighted distance, and give 0.06 eV to phonons, so the emission peaks at 1.53 eV. They relax too little within the cell for the phonons' energy to be told from noise, but by a classical estimate the band is 0.13 eV wide at half its height at 300 K. As it came, that energy is 59 meV, for a Huang–Rhys factor of 1.0, which is only for information. The two states' parabolas cross 9.6 eV up, which is the classical barrier to capture without light. Any error in HSE06's gap passes into these energies. With so little relaxation the barrier can't be told from noise either. This hybrid's light, as it's calculated here, wasn't checked against measurement."], "on DD-RSH-CAM": ["Our DFT code then relaxed the perfect cell and three of the defect's structures in DD-RSH-CAM, on the same lattice. The perfect cell's atoms hardly moved. The valence-band top is the perfect cell's highest level, moved by DD-RSH-CAM's step from its k-point to the true top, and the gap of 2.3 eV is DD-RSH-CAM's by our DFT code. DD-RSH-CAM's share of exact exchange falls from 100% at short range to 12% at long range, which is the inverse of the crystal's electronic permittivity, and is half way between at 0.3 Å. In our tests DD-RSH-CAM gives Cu₂O its measured gap, but makes those of CuCl, CuBr and CuI 0.5 to 0.8 eV too wide.", "At each structure's end our DFT code searched for a lower electronic state, with the net spin held, since that search didn't finish in the perfect cell. The atoms were held in that search, so it can miss a state that is lower only once they have moved. For the states that count it found none more than 0.03 eV lower.", "With r²SCAN, VASP also relaxed the states that are stable or nearly so in a larger supercell, of 120 atoms whose images lie 12.7 Å apart, and corrected them likewise. That changed their energies by +0.01 eV at +1 and −0.06 eV at 0. DD-RSH-CAM wasn't run in that cell, and its energies at those charges are given the same changes. Any other charge takes the change of the nearest one that was repeated.", "As the Fermi level rises through the gap, the defect's charge goes from +1 to 0. (+1/0) lies 1.66 eV above the valence-band top and 0.68 eV below the conduction-band bottom. No negative state was found to be stable in the gap (though the crossing (0/−1) lies only 0.40 eV inside the conduction band).", "Counting from the valence-band top, the study from r²SCAN's energies, in HSE06's gap of 2.0 eV, has (+1/0) shallow, about 0.15 eV from the conduction-band bottom by a hydrogen-like model.", "At a charge of +1, it has 2 O at 1.86 Å, where Cu had 2 O at 1.84 Å. At a charge of 0, with one unpaired electron, it has 2 O at 1.89 Å, where Cu had 2 O at 1.84 Å.", "The defect's own relaxation in DD-RSH-CAM gained 0.05 eV at +1, 0.04 eV at 0 and 0.04 eV at −1.", "At a charge of 0 the defect can capture a hole from the valence-band top, which frees 1.66 eV. The atoms then move, by 0.8 amu^½ Å in mass-weighted distance, and give 0.07 eV to phonons, so the emission peaks at 1.59 eV. They relax too little within the cell for the phonons' energy to be told from noise, but by a classical estimate the band is 0.14 eV wide at half its height at 300 K. As it came, that energy is 61 meV, for a Huang–Rhys factor of 1.2, which is only for information. The two states' parabolas cross 8.8 eV up, which is the classical barrier to capture without light. Any error in DD-RSH-CAM's gap passes into these energies. With so little relaxation the barrier can't be told from noise either. This hybrid's light, as it's calculated here, wasn't checked against measurement."]}, "run_times": ["HSE06 single point, with a search for lower states, in our DFT code, 2 runs (54 atoms): 102 to 450 s each on 8 vCPUs (AMD EPYC).", "HSE06 relaxation, with a search for lower states, in our DFT code, 4 runs (54 atoms): 210 to 2,152 s each on 8 vCPUs (AMD EPYC, Intel Xeon).", "HSE06 band edges of the host in our DFT code (6 atoms): 7 s on 16 vCPUs (AMD EPYC).", "DD-RSH-CAM single point, with a search for lower states, in our DFT code, 2 runs (54 atoms): 150 to 2,666 s each on 8 vCPUs (AMD EPYC).", "DD-RSH-CAM relaxation, with a search for lower states, in our DFT code, 4 runs (54 atoms): 299 to 1,746 s each on 8 vCPUs (Intel Xeon).", "DD-RSH-CAM band edges of the host in our DFT code (6 atoms): 8 s on 16 vCPUs (AMD EPYC).", "HSE06 single point of a reference in our DFT code, 2 runs (1 to 2 atoms): 24 to 38 s each on 8 vCPUs (AMD EPYC).", "r²SCAN single point, with a search for lower states, in our DFT code, 2 runs (54 atoms): 72 to 130 s each on 8 vCPUs (Intel Xeon).", "r²SCAN single point of a reference in our DFT code, 2 runs (1 to 2 atoms): 4 s each on 8 vCPUs (AMD EPYC)."]}